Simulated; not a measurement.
{"formula": "Na2Co2MnO6", "space_group": "C2/m", "property": "relaxed structure and formation energy", "method": {"name": "r²SCAN+U (U = 2.3 eV on Co and 1.7 eV on Mn)", "program": "dft", "known_error": "On oxides and halides with a U in our tests, it missed measured formation enthalpies by 0.03 eV per atom and volumes by 1% on average. Its competing phases and elements may have used any of our builds. Put on one zero, their energies agreed within 0.13 meV per atom in nine of ten, but about one magnetic run in fifty ended in another state."}, "notes": ["A learned potential took the relaxation's first steps, and DFT finished it. No distortion of lower symmetry was looked for, except any that an order of spins or orbitals brings, so the crystal may be unstable against one.", "The hull is built from a list of measured and predicted phases of these elements, in the same method. Most of those were relaxed by a learned potential and then loosely by DFT, which in a few left the potential's cell as it was.", "The energies of the metals with a U, and of O₂, F₂ and Cl₂, each have a shift that is fitted to measured formation enthalpies.", "A label such as O1 counts that element's sites, in the structure's order.", "The formation energy is relative to bcc Na, Co's fitted energy, Mn's fitted energy and O₂'s fitted energy.", "Our list of phases has no other structure of this formula, so none was compared.", "In our tests on oxides, the gap in r²SCAN with a U missed measured ones by 0.5 eV on average, and was about as often too wide as too narrow.", "r²SCAN+U can choose the wrong magnetic order, or give one to a crystal that really has none."], "caution": "Some of these results are doubtful; see the notes after them.", "structure": {"cell": {"a": 4.909, "b": 8.512, "c": 5.642, "beta": 107.43}, "sites": [["Na", "4g", 0, 0.1692, 0], ["Co", "4h", 0, 0.3341, 0.5], ["Mn", "2c", 0, 0, 0.5], ["O", "4i", 0.2651, 0, 0.314], ["O", "8j", 0.2278, 0.1671, 0.6849]], "relaxed_in": "r²SCAN+U (U = 2.3 eV on Co and 1.7 eV on Mn)", "before_relaxation": {"source": "a guess, made by putting other elements into another crystal's structure, and relaxing or resizing it with learned potentials", "space_group": "C2/m", "cell": {"a": 4.883, "b": 8.461, "c": 5.674, "beta": 107.08}, "sites": [["Na", "4g", 0, 0.1698, 0], ["Co", "4h", 0, 0.3342, 0.5], ["Mn", "2c", 0, 0, 0.5], ["O", "4i", 0.2657, 0, 0.3134], ["O", "8j", 0.2274, 0.1673, 0.6848]]}}, "values": {"formation_energy_eV_per_atom": -1.675, "energy_above_hull_meV_per_atom": 0, "band_gap_eV": 2.41, "gap_is_direct": false, "least_direct_gap_eV": 2.54, "density_g_per_cm3": 4.65, "volume_Å3_per_atom": 10.22, "magnetic_order": "ferromagnetic", "kind_of_order_is_decided_in_this_method": false, "net_moment_μB_per_formula_unit": 3.0, "dimensions_of_bonding": 3, "is_polar": false, "nearest_neighbours_Å": {"Mn–O": 1.9, "Co–O": 1.91, "Na–O": 2.34}, "neighbours": {"Na": "6 O (2 at 2.34, 2 at 2.35 and 2 at 2.37 Å)", "Co": "6 O (2 at 1.91, 2 at 1.92 and 2 at 1.93 Å) [CoO₆ octahedron, angles 84 to 96°]", "Mn": "6 O (2 at 1.90 and 4 at 1.91 Å) [MnO₆ octahedron, angles 84 to 96°]", "O1": "1 Mn at 1.90 Å, 2 Co at 1.92 Å and 2 Na at 2.35 Å", "O2": "2 Co at 1.91 and 1.93 Å, 1 Mn at 1.91 Å and 2 Na at 2.34 and 2.37 Å"}, "shortest_distances_of_other_pairs_Å": {"Na–Na": 2.81, "Co–Co": 2.83, "Co–Mn": 2.83, "Na–Co": 3.14, "Na–Mn": 3.17}, "lowest_mixture_of_other_formulas": [{"formula": "Na3Co3MnO8", "space_group": "R-3m", "share_of_atoms": 0.818, "formation_energy_eV_per_atom": -1.629, "structure_is_by_analogy": true}, {"formula": "NaCoMn2O6", "space_group": "Cm", "share_of_atoms": 0.182, "formation_energy_eV_per_atom": -1.775, "structure_is_from": "our own calculations"}], "energy_above_that_mixture_meV_per_atom": -19}, "notes_on_the_results": {"notes": ["Another state ties with parallel spins, which are shown by convention.", "The lowest orders that were compared lie within 1 meV per magnetic atom of each other, so in this method the crystal would order only below about 10 K, if at all, unless other pairs of spins couple more strongly.", "Through its 6 O, Na shares edges with 3 Na, 4 Co and 2 Mn, and corners with 4 Co and 2 Mn. Through its 6 O, Co shares edges with 4 Na, 3 Co and 3 Mn, and corners with 4 Na. Through its 6 O, Mn shares edges with 4 Na and 6 Co, and corners with 4 Na.", "The relaxed crystal is itself among the listed phases, one built by analogy with a form of Na₂MnCr₂O₆.", "The magnetic order is undecided, since the lowest states are too close to rank with confidence.", "The gap depends on the order: in r²SCAN+U and on the same k-points, another state, with opposed spins and no net moment, has a gap that is 0.25 eV wider.", "Occupations of the d shells' natural orbitals, out of 1 for each spin, with U = 2.3 eV on Co and 1.7 eV on Mn: Co, 0.99 × 3, 0.34, 0.33 in both spins; Mn, majority 1.00, 0.99 × 2, 0.50, 0.49 and minority 0.33, 0.32, 0.11 × 3.", "The band gap is indirect, from a point near k = (0.31, 0.02, −0.58) to a point near k = (0.24, 0.88, 0.26). Both edges of the gap belong to the majority spin. The least direct gap within one spin lies at a point near k = (0.2, 0.73, 0.31). Here k is in the reciprocal axes of the conventional cell."]}, "run_times": {"relaxation_and_ground_state": ["The learned potential PET-OMat, first guess at the structure, which DFT may not use (11 atoms): 7 s on 4 vCPUs (AMD EPYC).", "r²SCAN+U single point, 16 runs: from 10 s (11 atoms, 100 k-points, light settings) to 40 s (22 atoms, 48 k-points, spin-polarised, light settings) on 4 vCPUs (Intel Xeon), summing to 6.6 min.", "r²SCAN+U single point, 11 runs (spin-polarised): from 7 s (11 atoms, 245 k-points, light settings) to 21 s (22 atoms, 192 k-points) on 16 vCPUs, summing to 2.4 min.", "r²SCAN+U search for the lowest filling of the orbitals, 2 runs (11 atoms, 3×3×3 k-mesh, spin-polarised, light settings): 4.0 to 6.3 min each on 4 vCPUs (Intel Xeon).", "r²SCAN+U relaxation (11 atoms, 100 k-points, spin-polarised, 6 steps): 14 s on 16 vCPUs (AMD EPYC).", "r²SCAN+U single point with band energies, 3 runs (11 atoms, 384 k-points, spin-polarised): from 14 s (bands at 31 k-points) to 18 s (bands at 30 k-points) on 16 vCPUs (Intel Xeon), summing to 50 s.", "Together these used 2.1 vCPU-hours."]}}